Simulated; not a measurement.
{"step": "SiCl3CH3* → CH3* + SiCl3*", "face": "NbSi₂(10-12)", "about": "Part of a network of reactions for the thermal atomic layer deposition of NbSi2 on itself. The slab was cut from the crystal at rev-vdW-DF2's lattice (a = 4.810, c = 6.607 Å), and is 7.6 Å thick, with its lowest 52% of atoms held and Si outermost. In rev-vdW-DF2 it had the lowest surface energy, by only 1 to 3%, of 24 endings of 6 low-index faces that aren't polar, each in its smallest cell, at chemical potentials midway between those of the film's equilibria with its two neighbouring solids. In rev-vdW-DF2's tests of this slab with Cl, CO and an adatom, a finer k-mesh than the energies' moved an energy of adsorption by up to 0.006 eV (0.5%), a wider cell (where the site was the same) by 0.01 eV (1.0%), and more held layers by 0.03 eV (2.5%), where the percentages are of those energies' mean size.", "method": "Plane-wave PAW DFT in our DFT code. rev-vdW-DF2 made the structures and vibrations, from starts that learned potentials proposed, and r²SCAN+rVV10, optB88-vdW and RPBE are single points on those structures. optB88-vdW is close kin to rev-vdW-DF2, so their agreement shows little, and RPBE has no dispersion, so it binds large fragments too weakly. A star marks what is adsorbed. Each fragment is alone in its cell on a clean face, where a film that grows is crowded and rough. Energies are electronic, with no zero-point energy unless they say so. The slab is Nb27Si60, with its lowest 45 atoms held, in a cell of 1.53 nm² by 25 Å, with a dipole correction. Its k-mesh is 2×2 shifted for structures and 3×3 shifted for energies, which are extrapolated from a Gaussian smearing of 0.2 eV. Each energy had a search for lower electronic states. rev-vdW-DF2's also tested for a magnet, and the other methods have spin only where it found one. Wavenumbers are with the slab held still, so by the reduced mass the stretch of a bond to one of its atoms is too low, by up to about half where that atom is much the lighter. Reactants and products are each at their lowest found, and apart, from runs that aren't among those timed here. For a metal complex that any cycle doses, a whole silane, H2, O2, O3 and N2O, that is only among the forms in which it lands from the gas. Free molecules and solids were relaxed in rev-vdW-DF2 too, in cells and meshes of their own, and each method has one cutoff for them and the slab. Atoms count as bonded within 1.22 times the sum of their covalent radii plus 0.1 Å, and hollows of different stacking aren't told apart.", "search": "The learned potential PET-MAD began 36 scans and 80 guesses with the bonds half made, and refined the lowest. Another learned potential climbed from 32 copies of the lowest tops. DFT tried 4 of the lowest paths, and a lower one may exist. Moves between sites and conformers are taken to be faster than the step. One calculator jumped between all these structures, which is the likely cause of any warning on its trajectory's energy.", "known_errors": ["Against 15 barriers of small molecules on Ru, Rh, Ir and NiAl, derived from measurements (three are those of functionals that match molecular beams, one of them RPBE), the mean absolute error was 0.41 eV (46% of the mean size) in rev-vdW-DF2, 0.50 (55%) in r²SCAN+rVV10, 0.35 (39%) in optB88-vdW and 0.16 (18%) in RPBE. On average rev-vdW-DF2 put the 7 from the gas 0.56 eV (77%) too low, the 5 splittings on the surface 0.29 eV (31%) too low and the 3 recombinations 0.28 eV (22%) too high. In rev-vdW-DF2, 29 differences between them of over 0.2 eV (0.87 on average) were 58% off, and 86% had the right sign. So rev-vdW-DF2 missed our pass mark (0.2 eV and 25%, with differences under 50% off and 85% right in sign). RPBE met it. Trends between faces are barely tested. No measured case had a halogen, a precursor or a large ligand, or was on Mo or a silicide.", "A random 162 steps were searched again on PET-MAD alone, about three times as hard and from another seed. In rev-vdW-DF2 its top was over 0.1 eV lower (about 14% of a typical barrier) in 24, and that much higher in 11. Only 10 of the lower ones were converged saddles that lead to the products, and those were at most 0.5 eV lower.", "As a test of the program alone, VASP made r²SCAN+rVV10 single points on the same structures for 1099 steps of smaller fragments without spin. Its barriers differed from our DFT code's by a mean 0.004 eV (0.6% of their mean size), and by at most 0.03."], "outcome": "On the lowest proposed path DFT couldn't converge this step's saddle, so the barrier is only an estimate, which may be too high or too low. The top is no stationary point: DFT relaxed it with its reacting coordinates held where PET-MAD's path was highest, and with springs on any other bond within the adsorbate that was about to part. ", "reaction_energy_eV": {"rev-vdW-DF2": -0.59, "r²SCAN+rVV10": -0.55, "optB88-vdW": -0.44, "RPBE": 0.02, "range": "0.61 eV, 152% of their mean size (0.15 eV without RPBE)", "signs": "too near zero to tell"}, "in_rev-vdW-DF2": {"apart": {"SiCl3CH3*": "no bond to the slab", "CH3*": "C to 1 Nb and 1 Si; H to 1 Nb", "SiCl3*": "Si to 1 Nb; Cl to 1 Nb"}, "at_the_top": {"bonds_to_the_slab_Å": {"C1–Si(s)": [1.95], "Si5–Si(s)": [2.4], "Cl7–Nb(s)": [2.62]}, "own_bonds_Å": {"C1–H2": 1.09, "C1–H3": 1.1, "C1–H4": 1.1, "Si5–Cl6": 2.09, "Si5–Cl7": 2.35, "Si5–Cl8": 2.11}, "bader_charge_e": -0.96, "bader_charges_e": {"C1": -0.65, "H2": 0.05, "H3": -0.03, "H4": 0.04, "Si5": 1.68, "Cl6": -0.71, "Cl7": -0.64, "Cl8": -0.7}, "work_function_eV": {"clean": 4.98, "with_it": 5.0}, "d_band_centre_of_the_bonded_atoms_when_clean_eV": 0.64, "largest_move_of_a_slab_atom_Å": 0.28, "wavenumbers_cm-1": "45i 46 61 76 97 115 153 170 198 216 231 299 363 457 478 491 672 833 1089 1348 1402 2873 2985 3065", "structure_Å": "C1 0.00 0.00 1.88; H2 0.23 0.82 2.57; H3 0.85 -0.59 1.49; H4 -0.64 -0.73 2.40; Si5 2.61 0.03 2.31; Cl6 4.20 0.65 3.52; Cl7 1.99 2.25 1.86; Cl8 2.13 -1.75 3.35; Si(s) -0.65 0.61 0.14; Si(s) 3.10 -0.16 -0.04; Nb(s) 1.63 1.98 -0.71"}}, "notes": ["SiCl3CH3* is taken as it lands from the gas, with no full bond from its Si to the slab. A form with one may be much lower, and may be the one in which it lands on another face.", "In RPBE the reactant lies above the free molecule at this structure, so that method's rates here mean little."], "run_times": ["a search for a fragment's poses with the learned potential PET-MAD (95 atoms): 531 s on 16 vCPUs (Intel Xeon).", "a search for a step's saddles with the learned potential PET-MAD (95 atoms): 4,911 s on 16 vCPUs (Intel Xeon).", "rev-vdW-DF2 search for a saddle and its ends in our DFT code, with the learned potential PET-MAD choosing the steps, 2 runs (95 atoms): 910 to 5,237 s each on 16 vCPUs (AMD EPYC, Intel Xeon).", "rev-vdW-DF2 relaxation of a slab in our DFT code (87 atoms): 33 s on 16 vCPUs (AMD EPYC).", "rev-vdW-DF2 single point on a slab in our DFT code, with a search for lower electronic states, 3 runs (87 to 95 atoms): 16 to 349 s each on 16 vCPUs (AMD EPYC, Intel Xeon).", "r²SCAN+rVV10 single point on a slab in our DFT code, with a search for lower electronic states, 2 runs (87 to 95 atoms): 89 to 272 s each on 16 vCPUs (AMD EPYC).", "optB88-vdW single point on a slab in our DFT code, with a search for lower electronic states, 2 runs (87 to 95 atoms): 48 to 159 s each on 16 vCPUs (AMD EPYC, Intel Xeon).", "RPBE single point on a slab in our DFT code, with a search for lower electronic states, 2 runs (87 to 95 atoms): 24 to 44 s each on 16 vCPUs (AMD EPYC).", "searches for saddles and their ends with a learned potential, and not DFT (95 atoms): 23 s on one shared H100.", "rev-vdW-DF2 force constants of an adsorbate by finite differences in our DFT code, 2 runs (95 atoms): 629 to 881 s each on 16 vCPUs (Intel Xeon)."]}